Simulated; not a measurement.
{"property": "migration barrier of a dopant or an impurity", "host": "AlAs", "host_structure": "zinc-blende", "guest": "Mn", "defect": "interstitial Mn", "charge": 2, "unpaired_electrons": 5, "choice_of_charge": "A rough first look in r²SCAN tried the charges +3, +2, +1 and 0, and set aside +3, for which it had no lowest form that held its carriers. This one was taken as the lowest of the rest over part of the gap. It needn't be the stable one at a given Fermi level.", "definition": "The highest point of the lowest path that was found on which the guest can travel without end in at least one direction, counted from the defect's lowest form (a form is a relaxed local minimum), at a fixed charge and spin. As for diffusion in equilibrium, the path needn't pass through that form, though a guest that starts there has to get out of it first. The guest may take a host atom's site while that atom stays beside it (within 3.3 Å for the lowest form, unless the path has a lower one, and about 4.7 Å on the way, or 0.3 Å more in the larger cell). It leaves out the energy to form the defect, and any trapping at others.", "method": "Plane-wave PAW DFT in our DFT code, on the host's r²SCAN lattice, with the supercell fixed and all atoms free. Forms were relaxed from many starts and joined by climbing-image elastic bands, in r²SCAN at 420 eV, in 64 sites with 2×2×2 k-points. The search then went on from its low forms and hops in 216 sites with one mean-value k-point. In all it took 45 relaxations and 10 bands in r²SCAN. r²SCAN's barrier is from single points on the deciding structures, at 520 eV with 2×2×2 k-points. HSE06's adds to each of those the change from r²SCAN to HSE06 in the 64-site cell, where both relaxed the forms and the bands. HSE06 had no search of its own. The number of unpaired electrons was held, and a path on which it changes could be lower. A charged cell has a uniform background, and no correction, which would nearly cancel in a barrier. There is no zero-point, thermal, spin–orbit or added dispersion term.", "known_errors": "Against measured barriers of interstitials, r²SCAN missed 13 in covalent semiconductors, mostly silicon, by 0.11 eV on average (at worst 0.75 too low); 5 of H, Li and He in TiO₂, SnO₂ and In₂O₃ by 0.42 eV on average (at worst 1.15 too low); and 10 loosely measured ones, most in nitrides, by 0.43 eV on average (at worst 1.15 too low). HSE06 did about as well. None was of a halogen or in HfO₂, ZrO₂ or Al₂O₃, and a measured barrier can include trapping or be along a harder direction. The search can miss a lower form or path. A second one, with other random starts and twice the effort, moved 3 of 97 barriers by over 0.1 eV. VASP, on the same structures, came within 0.02 eV of 18 r²SCAN barriers of closed-shell defects in hosts with a gap, on average, and 0.11 at worst.", "migration_barrier_eV": {"r2SCAN": 0.9, "HSE06": 0.92}, "r2SCAN_barrier_is_for_travel": "in all three dimensions", "directions": {"about": "These are r²SCAN's as relaxed, and those by extent count from form A. Directions and planes are in the conventional cell, and stand for their equivalents, which together may span more dimensions than one path does. All but the lowest had a lighter search, and so are upper bounds.", "r2SCAN_barriers_by_extent_of_travel_eV": {"in all three dimensions": 0.91}}, "path": {"about": "Structures and energies here are r²SCAN's as relaxed, before the final single points, and energies count from form A. A letter stands for all of a form's copies by symmetry, and a hop may be taken either way. Up to five of the lowest forms are listed, with those on the path. Other atoms than those named may lie well off their sites.", "forms": {"A": {"r2SCAN_energy_eV": 0.0, "is": "Mn between the sites. Nearest to the guest are 4 As at 2.50 to 2.51 Å and 6 Al at 2.95 Å."}, "B": {"r2SCAN_energy_eV": 0.46, "is": "Mn between the sites. Nearest to the guest are 4 Al at 2.66 to 2.67 Å and 6 As at 2.80 to 2.82 Å."}}, "hops": [{"hop": 1, "between": ["A", "B"], "largest_moves": "Mn by 2.5 Å", "r2SCAN_energies_along_it_eV": [0.0, 0.44, 0.91, 0.77, 0.56, 0.46], "is_the_highest": true}], "a_sequence_of_hops_that_repeats": [1, 1], "at_the_highest_saddle": "Nearest to the guest are 3 As at 2.44 to 2.45 Å and 3 Al at 2.60 Å."}, "r2SCAN_as_relaxed_by_sites_in_the_supercell_eV": {"64": 0.91, "216": 0.91, "64, for the larger cell's form and saddle": 0.91}, "structures": {"about": "The cells are the host's r²SCAN ones. The atoms are those within 4.5 Å of the guest, in Å from it, as r²SCAN relaxed them. The saddle needn't lie beside the lowest form.", "space_group": "F-43m (216)", "conventional_cell_ang": [[5.678, 0.0, 0.0], [0.0, 5.678, 0.0], [0.0, 0.0, 5.678]], "supercell_ang": [[0.0, 0.0, 17.034], [17.034, 0.0, 0.0], [0.0, 17.034, 0.0]], "lowest_form": ["Mn 0.00 0.00 0.00", "As 1.45 1.45 1.44", "As 1.45 -1.44 -1.45", "As -1.44 1.45 -1.45", "As -1.45 -1.45 1.45", "Al 0.00 -2.95 0.00", "Al 0.00 0.00 2.95", "Al -2.95 0.00 0.00", "Al 2.95 0.00 0.00", "Al 0.00 0.00 -2.95", "Al 0.00 2.95 0.00"], "highest_saddle": ["Mn 0.00 0.00 0.00", "As -0.72 0.72 -2.22", "As 2.22 0.72 0.72", "As -0.72 -2.23 0.72", "Al -2.34 -0.80 -0.80", "Al 0.80 -0.80 2.34", "Al 0.80 2.34 -0.80", "Al -2.11 2.11 2.11", "As -0.69 3.55 0.69", "As -3.55 0.69 0.69", "As -0.69 0.69 3.55", "As 2.14 -2.14 -2.14", "Al 0.75 -3.62 -0.75", "Al 0.75 -0.75 -3.62", "Al 3.62 -0.75 -0.75"]}, "warnings_in_any_run_including_those_set_aside": {"cutoff_below_recommended": "The cutoff of 420 eV is below the recommended 500 eV.", "changed_orbitals": "An atom's p, d or f electrons moved to other orbitals or atoms between two SCF runs.", "neb_end_point": "The last end point is at least 0.463 eV higher than another geometry on the same side of the energy maximum, so the barrier from this end point is underestimated."}, "run_times": ["a first look at one charge, with several r²SCAN relaxations side by side, in our DFT code (65 atoms): 1,573 s on 16 vCPUs (AMD EPYC).", "a stretch of the search, which is many r²SCAN relaxations and elastic bands, in our DFT code (65 atoms): 5,210 s on 16 vCPUs (AMD EPYC).", "r²SCAN single point, in our DFT code, 2 runs (65 atoms): 80 to 220 s each on 16 vCPUs (AMD EPYC).", "a stretch of the search, which is many r²SCAN relaxations and elastic bands, in our DFT code (217 atoms): 2,056 s on 32 vCPUs (AMD EPYC).", "r²SCAN single point, at the higher cutoff and on the finer mesh, in our DFT code, 2 runs (217 atoms): 578 to 593 s each on 16 vCPUs (AMD EPYC).", "relaxations in r²SCAN and then in HSE06, in our DFT code (65 atoms): 424 s on 16 vCPUs (AMD EPYC).", "elastic bands in r²SCAN and then in HSE06, with their ends' relaxations, in our DFT code (65 atoms): 1,040 s on 32 vCPUs (AMD EPYC).", "HSE06 single point, in our DFT code (65 atoms): 441 s on 16 vCPUs (AMD EPYC)."]}